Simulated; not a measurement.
{"formula": "CuHg2AlTe4", "space_group": "Pmn2_1", "property": "point defect", "of": {"defect": "Fe on Cu's site"}, "method": {"name": "HSE06 supercell at one k-point, with the atoms held where r²SCAN+rVV10 left them after a search in PBEsol, and corrected for its size", "program": "VASP 6.6.1, with our DFT code for the band gap and the permittivities, our DFT code for the step to the valence-band top, and pydefect 0.10.1 for the correction", "known_error": "Twelve levels of V to Ni in five semiconductors, none an oxide or halide, lay 0.2 eV too near the valence band on average and up to 0.75. Any check of this hybrid's levels against measurement, here or in the notes, used r²SCAN's step from the supercell's highest filled level to the valence-band top. None was repeated with the hybrid's own step, which is used here. That step is calculated in our DFT code, and is taken to be the same in VASP. At its one k-point the perfect supercell has relaxed to a structure that differs by 0.06 Å (root mean square) from the crystal's own cell. The band edges are that cell's, and the supercell's may differ, so the levels' places in the gap are less sure."}, "notes": ["Where Fe has a partly filled d or f shell, its levels are less sure, since its structures and spins come from semilocal functionals, and a hybrid too can misplace such a shell.", "Only the nearest neighbours are listed, so longer bonds may be left out.", "The remaining notes are on the crystal's structure and ground state.", "The ground state's two gaps alone don't show whether spin–orbit coupling has inverted the bands.", "r²SCAN+rVV10 puts Cu's and Ag's filled d levels too high, so such a compound's gap is typically 0.6 to 1.1 eV too narrow, and can close.", "With spin–orbit coupling a gap in r²SCAN+rVV10 is usually too narrow, unless the bands are inverted, so it needn't be nearer the real one than the gap without."], "caution": "Some of these results are doubtful; see the notes after them.", "values": {"host_band_gap_eV": 1.01, "stable_charges": [1, 0], "transition_levels": [{"charges": "+1/0", "above_valence_band_eV": 0.89, "below_conduction_band_eV": 0.12}]}, "structure": {"cell": {"a": 8.758, "b": 7.67, "c": 7.291}, "sites": [["Cu", "2a", 0, 0.1577, 0], ["Hg", "4b", 0.2475, 0.3282, 0.4918], ["Al", "2a", 0, 0.8324, 0.4999], ["Te", "2a", 0, 0.1446, 0.6475], ["Te", "2a", 0, 0.8524, 0.1398], ["Te", "4b", 0.244, 0.3191, 0.1053]], "relaxed_in": "r²SCAN+rVV10", "starting_structure": "a calculated one from the Alexandria database"}, "ground_state": {"method": "r²SCAN+rVV10", "program": "our DFT code", "energy_above_hull_meV_per_atom": 7, "magnetic_order": "none"}, "notes_on_the_results": {"notes": ["Charges from +3 to −1 were calculated, in a supercell of 48 atoms whose images lie 10.6 Å apart. There, at one mean-value k-point, away from Γ, VASP relaxed 23 defect structures with PBEsol, and then, with r²SCAN+rVV10, the best at each charge that the defect held. A relaxation stops, often at its first step in the second functional, once it is predicted to gain under 4 meV more in the first or 8 meV in the second, and that gain is counted. One that runs out of steps may have up to 50 meV left. The size correction (after Kumagai and Oba) uses a static permittivity of 13.6 to 15.5 by axis, from our DFT code's perturbation theory with r²SCAN. That functional gives this crystal a direct gap of only 0.54 eV, so the permittivity is a rough one, from a coarse k-mesh that avoids the points of high symmetry.", "VASP then ran HSE06 on four of the defect's structures and on the perfect cell, with the atoms held. Those are the states that were stable in r²SCAN or might become so, with any other spin that lay lowest in PBEsol but that neither of the two could hold, and the hybrid hasn't tested any other charge. The valence-band top is the perfect cell's highest level, moved by HSE06's own step from its k-point to the true top, and the gap of 1.0 eV is HSE06's by our DFT code. These values leave out spin–orbit coupling, which narrows the ground state's gap by 0.19 eV. The step from the perfect cell's highest filled level to the valence-band top is 0.23 eV, by two HSE06 runs in our DFT code on r²SCAN+rVV10's structures: the perfect supercell at its one k-point, and the crystal's own cell on a k-mesh. Having only one k-point shifts that level, usually downwards through the exact exchange, and counting the step from it cancels that error.", "As the Fermi level rises through the gap, the defect's charge goes from +1 to 0. (+1/0) lies 0.89 eV above the valence-band top and 0.12 eV below the conduction-band bottom. No negative state was found to be stable in the gap.", "Counting from the valence-band top, the study from r²SCAN+rVV10's energies, in the same gap, has (+1/0) at 0.67 eV.", "At a charge of +1, with four unpaired electrons and 96% of the atoms' spin on one Fe, it has 4 Te at 2.62 to 2.66 Å, where Cu had 4 Te at 2.55 to 2.59 Å. At a charge of 0, with three unpaired electrons and 98% of the atoms' spin on one Fe, it has 4 Te at 2.59 to 2.63 Å, where Cu had 4 Te at 2.55 to 2.59 Å.", "In HSE06 some of the charge is in a band at a charge of +3 and +2, so those are left out."]}, "run_times": {"this_property": ["Our DFT code, r²SCAN single point, 2 runs (16 atoms): 10 s (24 k-points) and 51 s (96 k-points) on 4 vCPUs.", "Our DFT code, r²SCAN single point with band energies, 2 runs (16 atoms): 12 s (54 k-points, bands at 4 k-points) and 19 s (48 k-points, bands at 74 k-points) on 16 vCPUs (Intel Xeon).", "Our DFT code, r²SCAN single point with band energies (16 atoms, 48 k-points, bands at 4 k-points): 52 s on 4 vCPUs (Intel Xeon Platinum 8488C).", "Our DFT code, HSE06 single point with band energies (16 atoms, 36 k-points, bands at 1 k-point): 3.7 min on 32 vCPUs (Intel Xeon).", "Our DFT code, HSE06 single point (16 atoms, 36 k-points): 1.9 min on 32 vCPUs (Intel Xeon).", "Our DFT code, r²SCAN DFPT permittivity and Born charges with their ground state (16 atoms, 3×3×3 k-mesh): 8.8 min on 16 vCPUs (AMD EPYC).", "Our DFT code, r²SCAN DFPT Γ-point phonons with their ground state (16 atoms, 3×3×3 k-mesh): 1.7 h on 16 vCPUs (AMD EPYC).", "pydefect, finite-size charge corrections, 27 runs: 2 to 5 s each on 4 vCPUs, summing to 64 s.", "Our DFT code, HSE06 single point of the perfect supercell for the step to the valence-band top (48 atoms, 1 k-point): 24 s on 16 vCPUs (Intel Xeon).", "Our DFT code, HSE06 single point with band edges for the step to the valence-band top (16 atoms, 48 k-points): 45 s on 16 vCPUs (Intel Xeon).", "Its runs, timed or not, include those on the perfect crystal, and the semilocal search for the defect's structures."]}}